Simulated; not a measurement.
{"formula": "BaLaIn", "space_group": "P4/nmm", "property": "altermagnetism and spin splitting", "method": {"name": "r²SCAN", "program": "dft", "known_error": "Its classing of a given order agreed with a second analysis for all 137 antiferromagnets in our tests, so it is as sure as the calculated order and structure."}, "notes": ["The remaining notes are on the crystal's structure and ground state.", "r²SCAN can give a metal moments that are too large, or that the real one lacks, and can choose the wrong order."], "values": {"is_altermagnet": false, "largest_spin_moment_within_a_sphere_μB": 0.28}, "structure": {"origin_choice": 2, "cell": {"a": 4.216, "c": 13.836}, "sites": [["Ba", "2c", 0.25, 0.25, 0.143], ["La", "2c", 0.25, 0.25, 0.4161], ["In", "2c", 0.25, 0.25, 0.697]], "relaxed_in": "r²SCAN", "starting_structure": "a calculated one from the Alexandria database"}, "ground_state": {"method": "r²SCAN", "program": "dft", "energy_above_hull_meV_per_atom": 39, "magnetic_order": "antiferromagnetic"}, "notes_on_the_results": {"notes": ["In the calculated order, spins are parallel out to 11.00 Å, and opposed in all of the La–La pairs at 11.89 Å and in none at 11.92 Å. The real crystal's pattern can be another.", "It isn't an altermagnet, since a translation takes one spin's atoms to the other's, which makes the two spins' bands the same at every k-point. None of the orders that were searched is one.", "The remaining notes are on the crystal's structure and ground state.", "The crystal's relaxation began in space group Pmmn with 6 atoms in the primitive cell, and ended within 0.03 Å of the higher symmetry of space group P4/nmm.", "Another structure of this formula, one from Alexandria in space group P4/nmm too but with its atoms arranged differently, lies 18 meV per atom below the crystal."]}}